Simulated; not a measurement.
{"title": "Selective deposition: MoF₆ [molybdenum hexafluoride] on a layer of the inhibitor aniline on bare W(110)", "layer": {"each_molecule_binds_by": "aniline → C₆H₆N* + ½ H₂", "molecules_in_the_full_cell": 4, "molecules_per_nm2": 2.7, "note": "The layer is taken as given here, whether or not it would form and last at a process's temperature."}, "notation": "A star marks what is bound to the surface, and an inhibitor's group is written as its formula in square brackets.", "series": [{"series": "Selective deposition: MoF₆ [molybdenum hexafluoride] on a layer of aniline on each surface", "what_changes": "the surface"}, {"series": "Selective deposition: each precursor on a layer of aniline on bare W(110)", "what_changes": "the precursor"}, {"series": "Selective deposition: MoF₆ [molybdenum hexafluoride] on a layer of each inhibitor on bare W(110)", "what_changes": "the inhibitor"}], "method": {"slab": "The slab was cut from the bulk crystal, with 4 atomic layers. The lowest 2 are held at the bulk's places. Its pattern was then repeated in a wider cell. Learned potentials proposed the layer's packing. For this record DFT relaxed all but the 42 held atoms of the slab's 136 (W₈₄C₂₄H₂₄N₄), in a periodic cell of 12.94 by 12.94 Å at 118° (1.48 nm²) that is 27.5 Å high. Those atoms and that height are the full layer's.", "dft": "Plane-wave PAW DFT, with a cutoff of 570 eV (around which the plane waves fade out), a 2×2 mesh of k-points shifted from Γ by 0.5 and 0.5 of a step, Gaussian smearing of 0.2 eV and a dipole correction. Each gas is one molecule in a box, at the same cutoff. Structures were converged on r²SCAN+rVV10's own forces, to 0.05 eV/Å, or at worst 0.1, unless a doubt says otherwise, by our optimiser, in which a learned potential only chooses the next point. Each energy is then a single point with a search for lower electronic states, magnetic ones included. The values in optB88-vdW and rev-vdW-DF2 are such single points on r²SCAN+rVV10's structures, and not those methods' own minima or saddles.", "search": "The structures were proposed by the potential PET-MAD (PET-MAD-S 1.6, learned from r²SCAN without spin), with D3(BJ) added. For binding, the whole precursor was dropped on the layer from up to 32 starts, and the lowest were briefly annealed with the layer. A reaction's own start counts as bound too, unless the potential's way in to it has a hump that would hinder it. A lower start behind such a hump is noted, or listed as a reaction if it binds by over 1.8 eV. Each search's energies count from the lowest, in DFT, of a few forms of the layer alone, among them any lower one that it had itself made. These reactions were searched, unless a note says otherwise: the sort that is fastest on the clean face and up to two others, at the roomiest places that the layer leaves, and the likeliest of a few sorts of attack on the inhibitor. For each, the precursor was lowered into the layer from up to 32 starts, held with its bonds half made, and annealed. The lowest structures were climbed to saddles, or scanned along those bonds. Where the top was low, the precursor was also drawn back out by stages, to look for a higher point on its way in. DFT then converged the best path's top and its products, but didn't follow the path between them. A saddle has a negative curvature in DFT along the reacting bonds, and may have soft unstable motions besides. Where none was reached, the top is a structure that springs held, without the springs' energy, which can lie above or below the true saddle. Where the way in has a top too, the values are for the one whose free energy at 500 K is estimated to be higher, and each rate takes whichever is higher by its own method and temperature. A second learned potential also annealed some of the best structures, and its structure is used where DFT found that clearly lower. A lower pose or path, or another reaction altogether, may exist.", "warnings": "The optimiser's points go through the program's interface for dynamics, which can warn of a trajectory's energy whenever the search jumps to an unrelated structure. A real change of electronic state at a given structure shows against its single point, and is then listed as a doubt.", "states": "All of these are r²SCAN+rVV10's, unless a key names another method. An atom's number is its place in the cell, and a bonded neighbour is any atom within about 1.3 times the sum of the covalent radii, which at a saddle can be a mere contact. Energies count from the surface before the step, with any arriving gas far away. Atoms' moments are Hirshfeld's. The dipole is the whole cell's, and is positive where its positive end is on top. The room above a site is the mean distance to the inhibitors' nearest heavy atom from points 1.5, 3 and 4.5 Å above it, each counted up to 6 Å. Positions are those of the precursor and the atoms that hold it, with the vacuum along +z.", "rates": "Rates are by transition-state theory, from each named method's energies on r²SCAN+rVV10's structures, with a value for each temperature. The spread is the range of the methods' logarithms. rev-vdW-DF2 and optB88-vdW are close kin, so their agreement shows little. Gases are ideal, with their translation, rigid rotation, symmetry number and spin. Estimated vibrations come from a rule of ours, which turns a gas's rigid motions into soft vibrations and is fitted to calculated ones, so their prefactors are only typical ones. On 919 calculated states, most of them outside that fit, it misses the free energy's thermal part by 12% on average (about 13-fold in a rate at 280 °C), and by far more with bulky ligands, so it's shifted to match a like calculated state where there is one. Every site is taken to cover 0.2 nm², to match the calculated one, to ignore its neighbours and to trap each molecule that strikes it while it's empty. Desorption follows from that by detailed balance. “At once” marks a constant over kT/h, about 10¹³ s⁻¹, where this theory fails and no spread is given. A reaction's rate is how fast an unreacted site is converted for good, if that were its only reaction. A product can fall back until its by-product leaves, or until a further step uses it up, which is assumed to take a second. Only the time that a site spends unreacted is counted, so a rate can exceed that step's. The rate includes the wait for a molecule, so it can't exceed the collisions, and methods that all reach that limit may still differ on the barrier. Tunnelling, other conformers and a weakly bound molecule's free gliding are left out, so the spread isn't the whole error. These are single steps on an ideal face, and not rates of growth."}, "known_errors": ["This method's transition states missed our check against measurements: r²SCAN+rVV10 put 18 of 19, mostly of small molecules on silicon and metals, lower against the gas than experiments do, and was off by 0.38 eV on average (76% of their mean size, or 3.7 decades in a rate at 250 °C), and rev-vdW-DF2 by 0.30 eV (59%). A second check judged r²SCAN+rVV10's mean errors by pass marks that we fixed beforehand. Its measurements are mostly of small molecules, and its desorptions mostly of weakly bound ones, near 200 K. The 55 free-energy barriers to desorption from metals were 22% off, mostly too high, which passes, but is no better than guessing one value for all (rev-vdW-DF2 was 30% off, mostly too low, and misses). Without Au and Ag r²SCAN+rVV10's error is 32%, which would miss. The 31 on bare oxides and graphite were 18% off, which passes (rev-vdW-DF2 was 29% off, and misses). The 20 prefactors of desorption were 1.5 decades off, mostly too high, which only just passes, but is no better than guessing one value for all. The 16 free-energy barriers to a first reaction on metals were 26% off, mostly too low, which misses (rev-vdW-DF2 was 26% off, mostly too low, and misses). The 14 free-energy barriers to a layer's decomposition on metals were 51% off, mostly too high, which misses, and is no better than guessing one value for all (rev-vdW-DF2 was 50% off, and misses). The worst was four times too high, in a perfect layer that left its fragments no free site, and 3 more layers gave no value. The 10 chances that a precursor reacts at a collision were 4.2 decades off, too high in 8, which misses, and is no better than guessing one value for all (rev-vdW-DF2 was 4.0 decades off, too high in 8, and misses). About half of those references are our estimates from the dose that saturates a face, whereas the calculation is for its best site. The 12 chances that H₂ or CH₄ reacts at a collision with a metal were 1.6 decades off, too high in 12, which passes (rev-vdW-DF2 was 1.0 decades off, too high in 10, and passes). The 43 full layers' densities were 27% off, which misses. On metals the outcome was right for 42 of 43 molecules that react on heating, and 18 of 27 that leave whole, which misses. Another 5 of its slowest cases hadn't ended. No rate was checked for a precursor of Mo, Ru or Hf, on a native oxide, or for any precursor on a layer.", "The layer is one packing in a small periodic cell, on an ideal slab, and a missing molecule repeats in every cell. A real layer has a range of gaps, and boundaries and dirt, and can spread aside to make room. A co-reactant can also change it, as by hydrolysing a silane's remaining ligands. So these numbers don't say whether a real film grows. No barrier in a layer has been checked against a measurement.", "Forty cases on layers were searched again, from another seed and with twice the effort. In r²SCAN+rVV10, 76 bound states moved by 0.06 eV on average (5% of the binding), and three were lower by 0.2 to 0.9 eV. 126 reactions' tops moved by 0.15 eV (13% of their mean distance from the gas's level): 12 were lower by 0.2 to 1.3 eV, and 14 higher by 0.2 to 1.0. So the fastest rate at 250 °C moved over a hundredfold on 17 of 75 faces. Both searches share their potentials and their rules for sites, and can miss the same path.", "Outside the rates, energies are electronic ones, extrapolated to no smearing, with no zero-point, thermal or entropy terms and no spin–orbit coupling. They hold for this slab and coverage, and the slab's size wasn't varied for this case.", "These are calculated steps on ideal slabs, and no forecast of whether or where a film grows, even where the methods agree. A rule that we built on such steps called 22 of 50 published cases of selective deposition rightly (44%), where always saying “no selectivity” gets 25."], "on_the_full_layer": {"the_layer_alone": {"room_above_the_roomiest_site_Å": 2.6, "work_function_eV": 3.13, "dipole_e_Å": 1.58}, "binding": {"value": {"quantity": "adsorption energy of the whole precursor, which is negative where it binds", "eV": {"r²SCAN+rVV10": -2.54, "optB88-vdW": -2.14, "rev-vdW-DF2": -1.82}, "agreement": "The slab's 3 methods with dispersion agree on the sign, and span 0.72 eV, or 28% of r²SCAN+rVV10's value."}, "held_by": "bonding of its F to the face's W and hydrogen bonding of its F to an inhibitor's H", "shortest_distances_Å": {"its F to an inhibitor's H": 2.01, "its F to the face's W": 2.3}, "height_of_its_Mo_above_the_undisturbed_layer's_highest_heavy_atom_Å": -0.6, "bader_charge_of_the_bound_molecule_e": -1.47}, "reactions": [{"sort": "scission of its Mo–F bond", "equation": "MoF₆ → MoF₅* + F*"}, {"sort": "an attack at the N that anchors the inhibitor, with a ligand going to the face's W", "equation": "[C₆H₆N]* + MoF₆ → F* + [C₆H₆N]MoF₅*", "outcome": "DFT converged a saddle. On the way in between the inhibitors, the potential found no hump that lay above both its own top of the reaction and a level 1.1 eV under the gas.", "doubts": ["Some of these results are doubtful; see the notes after them."], "values": [{"quantity": "energy of the saddle, from the layer and the gas apart", "eV": {"r²SCAN+rVV10": -1.43, "optB88-vdW": -1.09, "rev-vdW-DF2": -0.78}, "agreement": "The slab's 3 methods with dispersion agree on the sign, and span 0.65 eV, or 45% of r²SCAN+rVV10's value."}, {"quantity": "barrier, from the bound precursor to the saddle", "eV": {"r²SCAN+rVV10": 1.11, "optB88-vdW": 1.05, "rev-vdW-DF2": 1.05}, "agreement": "The slab's 3 methods with dispersion span 0.06 eV, or 5% of r²SCAN+rVV10's value."}, {"quantity": "reaction energy with all the products on the surface, from the layer and the gas apart", "eV": {"r²SCAN+rVV10": -2.11, "optB88-vdW": -1.78, "rev-vdW-DF2": -1.54}, "agreement": "The slab's 3 methods with dispersion agree on the sign, and span 0.57 eV, or 27% of r²SCAN+rVV10's value."}], "states": [{"state": "the reaction's top", "energy_eV": -1.43, "lengths_Å": {"Mo137–N111": 2.48, "Mo137–F138": 3.45, "F138–W73": 2.32, "N111–W73": 2.38}, "height_of_its_Mo_above_the_undisturbed_layer's_highest_heavy_atom_Å": -0.4, "bonded_neighbours_Å": {"W73": "F138 2.32, N111 2.38, 10 W at 2.66 to 3.26", "N111": "H118 1.03, C112 1.42, W73 2.38, Mo137 2.48", "Mo137": "F139 1.88, F142 1.88, F140 1.90, F143 1.93, F141 1.93, N111 2.48", "F138": "W77 2.15, W76 2.26, W73 2.32"}, "bader_charges_e": {"W73": 0.44, "N111": -1.24, "Mo137": 2.61, "F138": -0.75}, "moments_muB": {"cell": 1.65, "W73": 0.01, "N111": 0.01, "Mo137": 1.33, "F138": 0.0}, "work_function_eV": 4.91, "dipole_e_Å": 0.11}, {"state": "the products on the surface", "energy_eV": -2.11, "lengths_Å": {"Mo137–N111": 2.26, "Mo137–F138": 5.53, "F138–W73": 3.2, "N111–W73": 3.57}, "height_of_its_Mo_above_the_undisturbed_layer's_highest_heavy_atom_Å": -0.2, "bonded_neighbours_Å": {"W73": "10 W at 2.59 to 3.16", "N111": "H118 1.03, C112 1.42, Mo137 2.26, W68 2.27", "Mo137": "F141 1.88, F139 1.88, F142 1.88, F143 1.89, F140 1.93, N111 2.26", "F138": "W76 2.11, W77 2.22"}, "bader_charges_e": {"W73": 0.08, "N111": -1.23, "Mo137": 2.73, "F138": -0.75}, "moments_muB": {"cell": 1.31, "W73": 0.0, "N111": 0.01, "Mo137": 1.07, "F138": 0.0}, "work_function_eV": 4.89, "dipole_e_Å": 0.13}], "notes_on_the_results": {"doubts": ["Its saddle wasn't followed down to the reactants and the products."]}}, {"sort": "the reaction of a pose as DFT relaxed it", "equation": "MoF₆ → its products* (Mo–F parted)", "outcome": "A pose that the learned potential had reached from the gas, with springs keeping the precursor whole, reacted as DFT relaxed it. No barrier before that pose was searched for.", "values": [{"quantity": "reaction energy with all the products on the surface, from the layer and the gas apart", "eV": {"r²SCAN+rVV10": -2.05, "optB88-vdW": -1.63, "rev-vdW-DF2": -1.42}, "agreement": "The slab's 3 methods with dispersion agree on the sign, and span 0.63 eV, or 31% of r²SCAN+rVV10's value."}], "states": [{"state": "the products on the surface", "energy_eV": -2.05, "height_of_its_Mo_above_the_undisturbed_layer's_highest_heavy_atom_Å": -0.3, "bonded_neighbours_Å": {"Mo137": "F139 1.87, F143 1.88, F141 1.88, F140 1.90, F138 1.93, N111 2.26"}, "bader_charges_e": {"Mo137": 2.73}, "moments_muB": {"cell": -1.32, "Mo137": -1.07}, "work_function_eV": 4.84, "dipole_e_Å": 0.17}]}], "not_searched": ["The clean face's reaction MoF₆ → MoF₄* + F* + F* wasn't searched here."], "rates": {"celsius": [250, 400, 550], "gas_pressure_Pa": 10, "log10_collisions_with_a_site_per_second": [4.2, 4.1, 4.1], "the_whole_molecule": {"vibrations": "estimated", "entropy_of_adsorption_J_per_mol_K_at_400_C_and_1_bar": -166, "desorption": {"log10_prefactor_per_second_at_400_C": 16.6, "arrhenius_activation_energy_eV_at_400_C": {"r²SCAN+rVV10": 2.43, "rev-vdW-DF2": 1.71, "optB88-vdW": 2.03}, "log10_rate_constant_per_second": {"r²SCAN+rVV10": [-6.8, -1.6, 1.7], "rev-vdW-DF2": [0.0, 3.7, 6.1], "optB88-vdW": [-3.0, 1.4, 4.1], "spread": [6.8, 5.3, 4.4]}}, "log10_share_of_sites_taken_if_it_did_not_react": {"r²SCAN+rVV10": [0.0, 0.0, 0.0], "rev-vdW-DF2": [0.0, -0.1, -2.0], "optB88-vdW": [0.0, 0.0, -0.3], "spread": [0.0, 0.1, 2.0]}}, "reactions": [{"equation": "MoF₆ → MoF₅* + F*"}, {"equation": "[C₆H₆N]* + MoF₆ → F* + [C₆H₆N]MoF₅*, where the inhibitor's group is in square brackets", "note": "By r²SCAN+rVV10 at 250 °C its product mostly falls back, so its rate rests on the assumed further step, and would be higher if that is quicker.", "vibrations": "estimated", "over_its_transition_state_from_the_bound_molecule": {"log10_prefactor_per_second_at_400_C": 13.2, "log10_rate_constant_per_second": {"r²SCAN+rVV10": [2.0, 4.5, 6.1], "rev-vdW-DF2": [2.6, 4.9, 6.5], "optB88-vdW": [2.6, 4.9, 6.4], "spread": [0.6, 0.4, 0.4]}}, "log10_rate_per_site_per_second_if_it_were_the_only_reaction": {"r²SCAN+rVV10": [-4.1, -3.2, -2.6], "rev-vdW-DF2": [-2.7, -2.3, -3.7], "optB88-vdW": [-3.4, -2.7, -2.5], "spread": [1.4, 0.9, 1.2]}}, {"equation": "MoF₆ → its products* (Mo–F parted)", "note": "No barrier was found on the path to its product. By r²SCAN+rVV10 at 250 °C its product mostly falls back, so its rate rests on the assumed further step, and would be higher if that is quicker.", "vibrations": "estimated", "log10_rate_per_site_per_second_if_it_were_the_only_reaction": {"r²SCAN+rVV10": [-4.7, -3.7, -3.0], "rev-vdW-DF2": [-3.9, -3.2, -4.5], "optB88-vdW": [-4.9, -3.8, -3.4], "spread": [1.0, 0.6, 1.5]}}]}}, "on_the_layer_with_one_molecule_missing": {"the_layer_alone": {"room_above_the_roomiest_site_Å": 4.0, "work_function_eV": 3.25, "dipole_e_Å": 1.47}, "binding": {"value": {"quantity": "adsorption energy of the whole precursor, which is negative where it binds", "eV": {"r²SCAN+rVV10": -4.85, "optB88-vdW": -4.27, "rev-vdW-DF2": -4.02}, "agreement": "The slab's 3 methods with dispersion agree on the sign, and span 0.83 eV, or 17% of r²SCAN+rVV10's value."}, "held_by": "bonding of its F to the face's W, bonding of its Mo to the face's W and hydrogen bonding of its F to an inhibitor's H", "shortest_distances_Å": {"its F to the face's W": 2.03}, "height_of_its_Mo_above_the_undisturbed_layer's_highest_heavy_atom_Å": 0.3, "bader_charge_of_the_bound_molecule_e": -2.03}, "reactions": [{"sort": "scission of its Mo–F bond", "equation": "MoF₆ → MoF₅* + F*", "outcome": "DFT converged a saddle. On the way in between the inhibitors, the potential found no hump that lay above both its own top of the reaction and a level 1.1 eV under the gas.", "doubts": ["Some of these results are doubtful; see the notes after them."], "values": [{"quantity": "energy of the saddle, from the layer and the gas apart", "eV": {"r²SCAN+rVV10": -4.77, "optB88-vdW": -4.16, "rev-vdW-DF2": -3.92}, "agreement": "The slab's 3 methods with dispersion agree on the sign, and span 0.85 eV, or 18% of r²SCAN+rVV10's value."}, {"quantity": "barrier, from the bound precursor to the saddle", "eV": {"r²SCAN+rVV10": 0.08, "optB88-vdW": 0.11, "rev-vdW-DF2": 0.1}, "agreement": "The slab's 3 methods with dispersion span 0.03 eV, about a value near zero."}, {"quantity": "that top less the same reaction's on the clean face, each from its own reactants apart, in its own cell and at its own best site, which needn't be the same one", "eV": {"r²SCAN+rVV10": -1.53, "optB88-vdW": -1.45, "rev-vdW-DF2": -1.31}, "agreement": "The slab's 3 methods with dispersion agree on the sign, and span 0.22 eV, or 14% of r²SCAN+rVV10's value."}, {"quantity": "reaction energy with all the products on the surface, from the layer and the gas apart", "eV": {"r²SCAN+rVV10": -4.87, "optB88-vdW": -4.35, "rev-vdW-DF2": -4.15}, "agreement": "The slab's 3 methods with dispersion agree on the sign, and span 0.72 eV, or 15% of r²SCAN+rVV10's value."}], "states": [{"state": "the reaction's top", "energy_eV": -4.77, "lengths_Å": {"Mo124–F126": 2.59, "Mo124–W77": 2.91, "F126–W73": 2.28}, "height_of_its_Mo_above_the_undisturbed_layer's_highest_heavy_atom_Å": 0.2, "bonded_neighbours_Å": {"W73": "F126 2.28, N98 2.36, 10 W at 2.73 to 3.20", "W77": "F126 2.14, 10 W at 2.69 to 3.20, Mo124 2.91", "Mo124": "F130 1.88, F125 1.89, F129 1.91, F128 2.17, F127 2.17, W77 2.91, W78 3.10, W82 3.17", "F126": "W77 2.14, W73 2.28"}, "bader_charges_e": {"W73": 0.46, "W77": 0.2, "Mo124": 2.02, "F126": -0.75}, "moments_muB": {"cell": 1.21, "W73": 0.0, "W77": -0.08, "Mo124": 1.3, "F126": 0.0}, "work_function_eV": 4.25, "dipole_e_Å": 0.65}, {"state": "the products on the surface", "energy_eV": -4.87, "lengths_Å": {"Mo124–F126": 3.17, "Mo124–W77": 2.97, "F126–W73": 2.12}, "height_of_its_Mo_above_the_undisturbed_layer's_highest_heavy_atom_Å": 0.0, "bonded_neighbours_Å": {"W73": "F126 2.12, N98 2.34, 10 W at 2.72 to 3.20", "W77": "F126 2.16, 10 W at 2.68 to 3.21, Mo124 2.97", "Mo124": "F130 1.88, F125 1.91, F129 1.91, F127 2.11, F128 2.17, W78 2.72, W82 2.93, W77 2.97", "F126": "W73 2.12, W77 2.16"}, "bader_charges_e": {"W73": 0.54, "W77": 0.32, "Mo124": 1.81, "F126": -0.73}, "work_function_eV": 4.07, "dipole_e_Å": 0.8}], "positions_Å": {"the reaction's top": "W73 7.55 3.24 12.76; W77 10.05 4.40 12.68; W78 9.80 7.13 12.77; W82 12.50 5.51 12.73; Mo124 10.63 5.53 15.29; F125 11.55 6.80 16.35; F126 9.05 3.68 14.42; F127 12.73 5.48 14.73; F128 9.76 7.46 14.79; F129 11.25 3.89 16.04; F130 9.06 5.51 16.32"}, "notes_on_the_results": {"doubts": ["Its saddle wasn't followed down to the reactants and the products."]}}, {"sort": "the reaction of a pose as DFT relaxed it", "equation": "MoF₆ → its products* (Mo–F parted)", "outcome": "A pose that the learned potential had reached from the gas, with springs keeping the precursor whole, reacted as DFT relaxed it. No barrier before that pose was searched for.", "values": [{"quantity": "reaction energy with all the products on the surface, from the layer and the gas apart", "eV": {"r²SCAN+rVV10": -2.14, "optB88-vdW": -1.9, "rev-vdW-DF2": -1.62}, "agreement": "The slab's 3 methods with dispersion agree on the sign, and span 0.52 eV, or 24% of r²SCAN+rVV10's value."}], "states": [{"state": "the products on the surface", "energy_eV": -2.14, "height_of_its_Mo_above_the_undisturbed_layer's_highest_heavy_atom_Å": 2.0, "bonded_neighbours_Å": {"Mo124": "F128 1.87, F126 1.88, F129 1.88, F127 1.89, F130 1.90, N111 2.29"}, "bader_charges_e": {"Mo124": 2.75}, "moments_muB": {"cell": 1.27, "Mo124": 1.02}, "work_function_eV": 5.11, "dipole_e_Å": -0.05}]}], "not_searched": ["No further reaction was searched, since in the learned potential the precursor reacts freely with the face itself."], "note_on_the_rates": "The bound precursor hardly leaves at these temperatures, so its metal is taken up however slowly it then reacts.", "rates": {"celsius": [250, 400, 550], "gas_pressure_Pa": 10, "log10_collisions_with_a_site_per_second": [4.2, 4.1, 4.1], "the_whole_molecule": {"vibrations": "estimated", "entropy_of_adsorption_J_per_mol_K_at_400_C_and_1_bar": -166, "desorption": {"log10_prefactor_per_second_at_400_C": 16.6, "arrhenius_activation_energy_eV_at_400_C": {"r²SCAN+rVV10": 4.74, "rev-vdW-DF2": 3.91, "optB88-vdW": 4.16}, "log10_rate_constant_per_second": {"r²SCAN+rVV10": [-29.1, -18.9, -12.5], "rev-vdW-DF2": [-21.1, -12.7, -7.4], "optB88-vdW": [-23.5, -14.6, -8.9], "spread": [8.0, 6.2, 5.1]}}, "log10_share_of_sites_taken_if_it_did_not_react": {"r²SCAN+rVV10": [0.0, 0.0, 0.0], "rev-vdW-DF2": [0.0, 0.0, 0.0], "optB88-vdW": [0.0, 0.0, 0.0], "spread": [0.0, 0.0, 0.0]}}, "reactions": [{"equation": "MoF₆ → MoF₅* + F*", "note": "By r²SCAN+rVV10 at 250 °C its product mostly falls back, so its rate rests on the assumed further step, and would be higher if that is quicker, as when its parts move apart on the metal or one of them desorbs.", "vibrations": "estimated", "over_its_transition_state_from_the_bound_molecule": {"log10_prefactor_per_second_at_400_C": 13.2, "arrhenius_activation_energy_eV_at_400_C": {"r²SCAN+rVV10": 0.13, "rev-vdW-DF2": 0.16, "optB88-vdW": 0.17}, "log10_rate_constant_per_second": {"r²SCAN+rVV10": [12.0, 12.2, 12.4], "rev-vdW-DF2": [11.7, 12.0, 12.3], "optB88-vdW": [11.6, 12.0, 12.2], "spread": [0.4, 0.2, 0.2]}}, "log10_reverse_rate_constant_per_second": {"r²SCAN+rVV10": [11.8, 12.1, 12.3], "rev-vdW-DF2": [10.4, 11.0, 11.4], "optB88-vdW": [10.8, 11.4, 11.7], "spread": [1.4, 1.1, 0.9]}, "log10_rate_of_first_reaching_its_product_per_site_per_second": {"r²SCAN+rVV10": [4.2, 4.1, 4.1], "rev-vdW-DF2": [4.2, 4.1, 4.1], "optB88-vdW": [4.2, 4.1, 4.1], "spread": [0.0, 0.0, 0.0]}, "log10_rate_per_site_per_second_if_it_were_the_only_reaction": {"r²SCAN+rVV10": [0.2, 0.2, 0.1], "rev-vdW-DF2": [1.3, 1.0, 0.8], "optB88-vdW": [0.8, 0.6, 0.5], "spread": [1.1, 0.8, 0.7]}}, {"equation": "MoF₆ → its products* (Mo–F parted)", "note": "No barrier was found on the path to its product. By r²SCAN+rVV10 at 250 °C its product mostly falls back, so its rate rests on the assumed further step, and would be higher if that is quicker.", "vibrations": "estimated", "log10_rate_per_site_per_second_if_it_were_the_only_reaction": {"r²SCAN+rVV10": [-26.1, -20.3, -16.6], "rev-vdW-DF2": [-23.1, -18.0, -14.7], "optB88-vdW": [-22.9, -17.8, -14.5], "spread": [3.2, 2.5, 2.1]}}]}}, "run_times": ["annealing of the layer with the learned potential PET-MAD and D3(BJ), 2 runs (123 to 136 atoms): 211 to 296 s each on 16 vCPUs (AMD EPYC, Intel Xeon).", "search for the precursor's poses on the layer with the learned potential PET-MAD and D3(BJ), 2 runs (130 to 143 atoms): 547 to 553 s each on 16 vCPUs (Intel Xeon).", "search for the precursor's reaction in the layer with the learned potential PET-MAD and D3(BJ), 3 runs (130 to 143 atoms): 1,597 to 2,705 s each on 16 vCPUs (Intel Xeon).", "r²SCAN+rVV10 relaxation of a molecule in the DFT code, with the learned potential PET-MAD choosing the steps (7 atoms): 32 s on 8 vCPUs (AMD EPYC).", "r²SCAN+rVV10 single point of a molecule in the DFT code, with a search for lower electronic states (7 atoms): 32 s on 8 vCPUs (AMD EPYC).", "r²SCAN+rVV10 relaxation, with the learned potential PET-MAD choosing the steps, 13 runs (123 to 143 atoms): 204 to 1,371 s each on 16 vCPUs (AMD EPYC, Intel Xeon).", "anneals by molecular dynamics, and relaxations with a learned potential, and not DFT, 7 runs (130 to 143 atoms): 48 to 211 s each on one shared H100.", "r²SCAN+rVV10 single point, with a search for lower electronic states, 12 runs (123 to 143 atoms): 917 to 7,682 s each on 16 vCPUs (AMD EPYC, Intel Xeon).", "r²SCAN+rVV10 relaxation, with the learned potential PET-MAD choosing the steps, 6 runs (130 to 143 atoms): 651 to 2,865 s each on 32 vCPUs (AMD EPYC, Intel Xeon).", "r²SCAN+rVV10 single point, with a search for lower electronic states, 9 runs (130 to 143 atoms): 563 to 1,745 s each on 32 vCPUs (AMD EPYC, Intel Xeon).", "r²SCAN+rVV10 search for a saddle in the DFT code, with the learned potential PET-MAD choosing the steps, 4 runs (130 to 143 atoms): 1,086 to 3,781 s each on 16 vCPUs (AMD EPYC, Intel Xeon).", "r²SCAN+rVV10 search for a saddle in the DFT code, with the learned potential PET-MAD choosing the steps, 3 runs (130 to 143 atoms): 962 to 5,024 s each on 32 vCPUs (AMD EPYC).", "rev-vdW-DF2 single point, with a search for lower electronic states, 3 runs (123 to 136 atoms): 482 to 1,427 s each on 16 vCPUs (AMD EPYC, Intel Xeon).", "optB88-vdW single point, with a search for lower electronic states, 3 runs (123 to 136 atoms): 446 to 1,574 s each on 16 vCPUs (AMD EPYC, Intel Xeon).", "rev-vdW-DF2 single point of a molecule in the DFT code, with a search for lower electronic states (7 atoms): 16 s on 8 vCPUs (AMD EPYC).", "optB88-vdW single point of a molecule in the DFT code, with a search for lower electronic states (7 atoms): 19 s on 8 vCPUs (AMD EPYC).", "rev-vdW-DF2 single point, with a search for lower electronic states, 9 runs (130 to 143 atoms): 240 to 837 s each on 32 vCPUs (AMD EPYC, Intel Xeon).", "optB88-vdW single point, with a search for lower electronic states, 9 runs (130 to 143 atoms): 309 to 669 s each on 32 vCPUs (AMD EPYC, Intel Xeon)."]}